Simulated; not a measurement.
{"series": "Scattering at the faces of CoSi2 (fluorite), with about 16 O atoms on each nm², laid at random and annealed", "what_changes": "the face", "about": "These values are gathered from the members' own records, and the series may have further members that aren't given here. A pair of members is compared in the methods that have both. The methods disagree on it if two put it in opposite orders, each by more than any stated margin, and it's otherwise too close to tell if one is within that margin. Signs are counted likewise. A percentage is null where the mean size is within the margin. Agreement between methods doesn't show that they're right.", "quantities": [{"quantity": "drift_lost", "methods_and_checks": ["Plane-wave PAW DFT in the DFT code gave the probabilities with which the face reflects each Bloch state at the Fermi level of a half-infinite crystal into each other one. Boltzmann's equation then gave what that costs a current along the face, with the crystal's own band velocities and one mean free path for all states. Nothing is fitted. Structures were relaxed in r²SCAN (with rVV10 under a sheet), in cells about 1 nm wide, but for steps and ordered layers. A learned potential first relaxed any defects and roughness, and annealed or melted any cover that was laid at random, which may have ordered. All methods share those structures. Faces and their endings were chosen by their geometry, and not by their energies. drift_lost is 0 for a face that keeps every electron's velocity along it, and 1 for a diffuse one, and it passes 1 where electrons are turned back. One minus it is the specularity that gives a thick film the same resistivity under Fuchs' boundary condition on this crystal's own Fermi surface. That isn't the one that the free-electron formula would fit, nor the share that keeps its wavevector. The added resistivity times the thickness is for one such face on a film that is much thicker than the mean free path, and doesn't depend on that path. Both are means over the current's directions in the face, unless one is named. A point defect's cross-section is the rise in drift_lost over the flat bare face's, times the area for each defect. The atoms are frozen. Left out are roughness on scales beyond the cell, any conduction by surface states or by a covering layer itself, collisions while an electron lingers at the face, and a thin film's own quantised bands. This method missed its lab check. The main method differed from 14 measured rises in resistivity of thin single-crystal films, of 6 elemental metals, by a factor of 1.8 on average (all too low), with a guessed roughness or cover and the other face diffuse. In the one magnet it was over fourfold too low. It differed from 12 measured effects of covering or roughening a face by a factor of 2.0 on average, and on differences between one metal's covers did hardly better than predicting none. Nearly all of those measurements are from one laboratory. No compound has a firm check. Earlier calculations of scattering at faces missed too. For adsorbates in eight small cells, a cutoff of 570 eV, a thicker slab and a denser self-consistent mesh each moved drift_lost by at most 1.5%, four times the summed k-points by at most 3% (but one bare face's by 7%), and a deeper and finer relaxation by at most 6%. Cells 1.5 times as wide moved it by at most 3% for four rough faces and by +13% for an oxidised one, and raised four lone adsorbates' cross-sections by 0 to 23%. A smearing of 0.2 eV can itself change a face's reflections. Quantum wave packets, in tight-binding models fitted to DFT, were run on wide unrelaxed films 4 to 10 nm thick, with a lifetime of 15 fs. Their rise over the bulk's resistivity was the following multiple of this model's for the same finite film: 1.07 to 1.4 for rough Cu(111) and Cu(100), 1.4 to 1.6 for rough Rh(111), 1.6 to 2.4 for rough Mo(100), 0.8 to 0.9 for flat Cu(111), 1.2 to 1.3 for flat Rh(111), and 1.6 to 1.9 for flat Mo(100). On flat Cu(100) they gave a rise of 2 to 4%, where this model gives under 0.5%."], "members": [{"member": "CoSi2(111), ending in Si that lies 0.77 Å above the next layer, of Co"}, {"member": "CoSi2(100), ending in Si", "note": "In this cell the flat bare face is reconstructed, with its outermost atoms 0.23 Å rms off the crystal's period. It may differ in another cell or when warm.", "r²SCAN": 0.788, "PBEsol": 0.812, "LAK": 0.774}, {"member": "CoSi2(110)"}]}, {"quantity": "one face's added resistivity times the film's thickness, in µΩ cm nm", "methods_and_checks": ["Plane-wave PAW DFT in the DFT code gave the probabilities with which the face reflects each Bloch state at the Fermi level of a half-infinite crystal into each other one. Boltzmann's equation then gave what that costs a current along the face, with the crystal's own band velocities and one mean free path for all states. Nothing is fitted. Structures were relaxed in r²SCAN (with rVV10 under a sheet), in cells about 1 nm wide, but for steps and ordered layers. A learned potential first relaxed any defects and roughness, and annealed or melted any cover that was laid at random, which may have ordered. All methods share those structures. Faces and their endings were chosen by their geometry, and not by their energies. drift_lost is 0 for a face that keeps every electron's velocity along it, and 1 for a diffuse one, and it passes 1 where electrons are turned back. One minus it is the specularity that gives a thick film the same resistivity under Fuchs' boundary condition on this crystal's own Fermi surface. That isn't the one that the free-electron formula would fit, nor the share that keeps its wavevector. The added resistivity times the thickness is for one such face on a film that is much thicker than the mean free path, and doesn't depend on that path. Both are means over the current's directions in the face, unless one is named. A point defect's cross-section is the rise in drift_lost over the flat bare face's, times the area for each defect. The atoms are frozen. Left out are roughness on scales beyond the cell, any conduction by surface states or by a covering layer itself, collisions while an electron lingers at the face, and a thin film's own quantised bands. This method missed its lab check. The main method differed from 14 measured rises in resistivity of thin single-crystal films, of 6 elemental metals, by a factor of 1.8 on average (all too low), with a guessed roughness or cover and the other face diffuse. In the one magnet it was over fourfold too low. It differed from 12 measured effects of covering or roughening a face by a factor of 2.0 on average, and on differences between one metal's covers did hardly better than predicting none. Nearly all of those measurements are from one laboratory. No compound has a firm check. Earlier calculations of scattering at faces missed too. For adsorbates in eight small cells, a cutoff of 570 eV, a thicker slab and a denser self-consistent mesh each moved drift_lost by at most 1.5%, four times the summed k-points by at most 3% (but one bare face's by 7%), and a deeper and finer relaxation by at most 6%. Cells 1.5 times as wide moved it by at most 3% for four rough faces and by +13% for an oxidised one, and raised four lone adsorbates' cross-sections by 0 to 23%. A smearing of 0.2 eV can itself change a face's reflections. Quantum wave packets, in tight-binding models fitted to DFT, were run on wide unrelaxed films 4 to 10 nm thick, with a lifetime of 15 fs. Their rise over the bulk's resistivity was the following multiple of this model's for the same finite film: 1.07 to 1.4 for rough Cu(111) and Cu(100), 1.4 to 1.6 for rough Rh(111), 1.6 to 2.4 for rough Mo(100), 0.8 to 0.9 for flat Cu(111), 1.2 to 1.3 for flat Rh(111), and 1.6 to 1.9 for flat Mo(100). On flat Cu(100) they gave a rise of 2 to 4%, where this model gives under 0.5%."], "members": [{"member": "CoSi2(111), ending in Si that lies 0.77 Å above the next layer, of Co"}, {"member": "CoSi2(100), ending in Si", "note": "In this cell the flat bare face is reconstructed, with its outermost atoms 0.23 Å rms off the crystal's period. It may differ in another cell or when warm.", "r²SCAN": 12.9, "PBEsol": 13.42, "LAK": 12.6}, {"member": "CoSi2(110)"}]}]}